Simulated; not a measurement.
{"formula": "C12H11BrN2O2", "space_group": "P-1", "property": "effective masses", "method": {"name": "r²SCAN+rVV10 without spin–orbit coupling or phonons, as the bare bands' conductivity masses, averaged over each edge's carriers at 300 K", "program": "The DFT code and BoltzTraP2 26.3.1"}, "notes": ["A carrier's mass is the harmonic mean over directions.", "The distance to the next band is the least at one k-point, among the states within 0.1 eV of the edge.", "Coordinates of k are in the reciprocal axes of the conventional cell.", "The remaining notes are on the crystal's structure and ground state.", "In a crystal of molecules, the gap in r²SCAN+rVV10 was typically 35 to 45% narrower than by G₀W₀ in our tests."], "structure": {"cell": {"a": 7.332, "b": 7.117, "c": 11.886, "alpha": 81.78, "beta": 88.15, "gamma": 68.72}, "sites": [["C", "2i", 0.0184, 0.2375, 0.0274], ["C", "2i", 0.0579, 0.1272, 0.1354], ["C", "2i", 0.0898, 0.9178, 0.803], ["C", "2i", 0.1035, 0.1764, 0.5106], ["C", "2i", 0.1008, 0.6937, 0.5132], ["C", "2i", 0.162, 0.0502, 0.6133], ["C", "2i", 0.1694, 0.6984, 0.0188], ["C", "2i", 0.2447, 0.1656, 0.4264], ["C", "2i", 0.2787, 0.851, 0.8495], ["C", "2i", 0.318, 0.7414, 0.958], ["C", "2i", 0.3325, 0.3463, 0.7642], ["C", "2i", 0.3329, 0.4572, 0.6465], ["H", "2i", 0.1045, 0.8786, 0.323], ["H", "2i", 0.1325, 0.2736, 0.9797], ["H", "2i", 0.2029, 0.0791, 0.1735], ["H", "2i", 0.2325, 0.2637, 0.7678], ["H", "2i", 0.2869, 0.4526, 0.8264], ["H", "2i", 0.3159, 0.9568, 0.6278], ["H", "2i", 0.3958, 0.8827, 0.8025], ["H", "2i", 0.3877, 0.3543, 0.5832], ["H", "2i", 0.4213, 0.553, 0.6419], ["H", "2i", 0.4639, 0.6905, 0.9949], ["H", "2i", 0.48, 0.238, 0.7871], ["O", "2i", 0.1308, 0.5863, 0.6171], ["O", "2i", 0.2323, 0.6857, 0.4456], ["N", "2i", 0.0394, 0.0342, 0.6954], ["N", "2i", 0.362, 0.1518, 0.3568], ["Br", "2i", 0.2232, 0.5483, 0.167]], "relaxed_in": "r²SCAN+rVV10", "starting_structure": "a measured one from the Crystallography Open Database"}, "values": {"electron_mass_mₑ": 3.4, "electron_masses_by_direction_mₑ": {"at 11° from [01−1]": 1.9, "at 18° from the normal to the bc plane": 3.8, "at 27° from b": 9.5}, "electron_density_of_states_mass_mₑ": 3.2, "effective_density_of_conduction_states_at_300_K_per_cm3": 1.4e+20, "conduction_bottom_at": "zone-boundary point k = (0, 0.5, 0)", "distance_to_the_next_conduction_band_eV": 0.23, "hole_mass_mₑ": 4.9, "hole_masses_by_direction_mₑ": {"at 5° from c": 2.0, "at 9° from b": 15, "at 8° from the normal to the bc plane": 22}, "hole_density_of_states_mass_mₑ": 7.6, "effective_density_of_valence_states_at_300_K_per_cm3": 5.2e+20, "valence_top_at": "near k = (−0.3, 0.4, 0.04)", "distance_to_the_next_valence_band_eV": 0.23}, "ground_state": {"method": "r²SCAN+rVV10", "program": "dft", "energy_above_hull_meV_per_atom": 272, "magnetic_order": "none"}, "notes_on_the_results": {"notes": ["The remaining notes are on the crystal's structure and ground state.", "Its volume ends 8% smaller than in the measured structure from which it began. The calculation leaves out thermal and zero-point expansion."], "on_the_method": {"known_error": "We have no test on crystals of molecules or on bands as narrow as its electrons' and holes', whose masses depend strongly on the functional, and whose real carriers often hop as small polarons."}}, "run_times": {"this_property": ["r²SCAN+rVV10 single point with band energies, 6 runs (56 atoms, 18 k-points): from 8 s (bands at 1 k-point) to 68 s (bands at 268 k-points) on 16 vCPUs, summing to 3.6 min.", "BoltzTraP2, band interpolation and Boltzmann transport (56 atoms, 4 bands, 583 irreducible k-points): 9 s on 4 vCPUs (Intel Xeon).", "Together these used 58 vCPU-minutes."]}}